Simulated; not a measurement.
{"formula": "RbFeMo2O8", "space_group": "P-3m1", "property": "the optical frequencies, with the atoms that move in each", "method": {"name": "lattice dynamics at Γ, starting from the crystal as relaxed in BLYP", "program": "our DFT code", "run_in": "BLYP", "as_run": ["Our DFT code calculated the vibrations at Γ by perturbation theory in BLYP, for the relaxed crystal, in its magnetic order and averaged over that order's domains."], "in_general": "The harmonic frequencies at the zone centre of the primitive cell are calculated in the ground state's own method and magnetic order, for a metal or an insulator. They leave out the longitudinal shift, anharmonicity and the rest of the zone, so they can't show that a crystal is stable. Against 15 or more crystals' measurements, r²SCAN's and HSE06's highest frequency was typically 2 or 3% off, more if soft. Our DFT code gives the force constants, or VASP the forces on displaced atoms, from which our own scripts take them. The scripts impose the crystal's symmetry and the acoustic sum rule, and find the modes."}, "notes": ["Our DFT code calculated the vibrations at Γ by perturbation theory in BLYP, for the relaxed crystal, in its magnetic order and averaged over that order's domains."], "values": {"lowest_optical_vibration_at_Γ_in_cm⁻¹": 21, "highest_vibration_at_Γ_without_the_longitudinal_shift_in_cm⁻¹": 909}, "structure": {"cell": {"a": 5.8, "c": 8.036}, "sites": [["Rb", "1a", 0, 0, 0], ["Fe", "1b", 0, 0, 0.5], ["Mo", "2d", "1/3", "2/3", 0.2817], ["O", "2d", "1/3", "2/3", 0.0645], ["O", "6i", 0.1627, 0.8373, 0.3508]], "relaxed_in": "BLYP", "starting_structure": "a calculated one from the Materials Project"}, "notes_on_the_results": {"notes": ["Optical vibrations at Γ in cm⁻¹, each with the element that has the largest share of its kinetic energy: 21 (×2, 80% O), 39 (100% O), 41 (×2, 81% Rb), 64 (81% Rb), 118 (×2, 63% O), 125 (×2, 96% O), 129 (100% O), 144 (75% Mo), 182 (×2, 79% Fe), 235 (61% Fe), 281 (×2, 97% O), 322 (×2, 99% O), 323 (×2, 81% O), 339 (68% O), 341 (94% O), 344 (×2, 78% O), 695 (×2, 77% O), 726 (×2, 78% O), 826 (83% O), 896 (84% O), 905 (97% O), 909 (97% O). In a polar crystal these are the transverse frequencies.", "Each element's frequency in cm⁻¹, if one of its atoms moved in every primitive cell, all in step, with the other atoms held, as a root mean square over sites and directions: Rb 49, Fe 212, Mo 385 and O 474. The root mean square of all the frequencies at Γ, with the three acoustic ones as zero, is 422 cm⁻¹."]}, "run_times": {"this_calculation": ["Our DFT code, BLYP DFPT Γ-point phonons with their ground state, 2 runs (24 atoms, spin-polarised): 38 min (48 k-points) and 2.3 h (189 k-points) on 16 vCPUs (AMD EPYC)."]}}